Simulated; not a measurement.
{"formula": "In2TeS4", "space_group": "I4/m", "property": "relaxed structure and formation energy", "method": {"name": "r²SCAN+rVV10", "program": "dft", "known_error": "On compounds with a large volume per atom in our tests, it missed measured formation enthalpies by 0.06 eV per atom and volumes by 1.7% on average. Its competing phases and elements may have used any of our builds. Put on one zero, their energies agreed within 0.13 meV per atom in nine of ten, but about one magnetic run in fifty ended in another state."}, "notes": ["A learned potential took the relaxation's first steps, and DFT finished it. No distortion of lower symmetry was looked for, except any that an order of spins or orbitals brings, so the crystal may be unstable against one.", "The values with spin–orbit coupling rest on a further run, with no atom moved. All the others leave it out.", "The hull is built from a list of measured and predicted phases of these elements, in the same method. Most of those were relaxed by a learned potential and then loosely by DFT, which in a few left the potential's cell as it was.", "The formation energy is relative to fcc In, trigonal Te and orthorhombic S₈.", "Our list of phases has no other structure of this formula, so none was compared.", "The gap in r²SCAN+rVV10 is typically 20 to 30% too narrow, by our tests."], "structure": {"cell": {"a": 7.276, "c": 6.757}, "sites": [["In", "4d", 0, 0.5, 0.25], ["Te", "2a", 0, 0, 0], ["S", "8h", 0.1811, 0.3242, 0]], "relaxed_in": "r²SCAN+rVV10", "before_relaxation": {"source": "a calculated one from the Alexandria database", "space_group": "I4/m", "cell": {"a": 7.551, "c": 6.869}, "sites": [["In", "4d", 0, 0.5, 0.25], ["Te", "2a", 0, 0, 0], ["S", "8h", 0.1644, 0.3194, 0]]}}, "values": {"formation_energy_eV_per_atom": -0.504, "energy_above_hull_meV_per_atom": 48, "cohesive_energy_eV_per_atom": 3.38, "band_gap_eV": 1.85, "gap_is_direct": false, "least_direct_gap_eV": 2.16, "density_g_per_cm3": 4.51, "volume_Å3_per_atom": 25.55, "magnetic_order": "none", "formation_energy_with_spin_orbit_eV_per_atom": -0.504, "band_gap_with_spin_orbit_eV": 1.87, "least_direct_gap_with_spin_orbit_eV": 2.18, "dimensions_of_bonding": 3, "is_polar": false, "nearest_neighbours_Å": {"In–S": 2.5, "Te–S": 2.7}, "neighbours": {"In": "4 S at 2.50 Å [InS₄ tetrahedron, angles 95 to 117°]", "Te": "4 S at 2.70 Å [TeS₄ square]", "S": "2 In at 2.50 Å and 1 Te at 2.70 Å"}, "shortest_distances_of_other_pairs_Å": {"In–In": 3.38}, "lowest_mixture_of_other_formulas": [{"formula": "In2S3", "space_group": "I4_1/amd", "share_of_atoms": 0.714, "formation_energy_eV_per_atom": -0.772, "structure_is_from": "the Materials Project"}, {"formula": "S", "share_of_atoms": 0.143}, {"formula": "Te", "share_of_atoms": 0.143}], "energy_above_that_mixture_meV_per_atom": 48}, "notes_on_the_results": {"notes": ["Through its 4 S, In shares edges with 2 In, and corners with 4 Te. Through its 4 S, Te shares corners with 8 In.", "The relaxed crystal is itself among the listed phases, one from Alexandria.", "No moments survive from a start with parallel spins.", "The band gap is indirect, from the zone-boundary point k = (0.5, 0.5, 0) to a point near k = (0.25, 0.14, 0). The least direct gap lies at a point near k = (0.3, 0.17, 0). Here k is in the reciprocal axes of the conventional cell."]}, "run_times": {"relaxation_and_ground_state": ["The learned potential PET-MAD, first guess at the structure, which DFT may not use (7 atoms): 19 s on 4 vCPUs (AMD EPYC).", "r²SCAN+rVV10 single point, 3 runs (7 atoms): from 6 s (6×6×6 k-mesh) to 8 s (45 k-points, spin-polarised) on 4 vCPUs, summing to 20 s.", "r²SCAN+rVV10 relaxation (7 atoms, 45 k-points, 6 steps): 6 s on 4 vCPUs (Intel Xeon 6975P-C).", "r²SCAN+rVV10 single point with band energies, 5 runs (7 atoms, 4×4×4 k-mesh): from 3 s (bands at 15 k-points) to 20 s (bands at 46 k-points) on 4 vCPUs, summing to 48 s.", "r²SCAN+rVV10+SOC single point with band energies (7 atoms, 32 k-points, bands at 11 k-points): 6 s on 16 vCPUs (AMD EPYC).", "Together these used 7.8 vCPU-minutes."]}}